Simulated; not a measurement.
{"formula": "Ba2BiUS6", "space_group": "C2/m", "property": "relaxed structure and formation energy", "method": {"name": "r²SCAN+rVV10", "program": "dft", "known_error": "On compounds of Pa to Cm in our tests, with or without rVV10, it missed over 50 measured formation enthalpies by 0.07 to 0.08 eV per atom and 147 volumes by 2.2% on average. Its competing phases and elements may have used any of our builds. Put on one zero, their energies agreed within 0.13 meV per atom in nine of ten, but about one magnetic run in fifty ended in another state."}, "notes": ["A learned potential took the relaxation's first steps, and DFT finished it. No distortion of lower symmetry was looked for, except any that an order of spins or orbitals brings, so the crystal may be unstable against one.", "The values with spin–orbit coupling rest on a further run, with no atom moved and the spins started along c. All the others leave it out. With Pa to Cm we haven't tested the coupling's effect on the formation energy against measurement, and it can differ much between functionals and between programs.", "The hull is built from a list of measured and predicted phases of these elements, in the same method. Most of those were relaxed by a learned potential and then loosely by DFT, which in a few left the potential's cell as it was.", "In our tests the cohesive energies of Th to Cm missed by up to 1 eV per atom.", "Without spin–orbit coupling, which lowers free atoms of Tl, Pb, Bi and Po, the cohesive energy is too high.", "A label such as S1 counts that element's sites, in the structure's order.", "The formation energy is relative to bcc Ba, rhombohedral Bi, α-U and orthorhombic S₈.", "Our list of phases has no other structure of this formula, so none was compared.", "A partly filled 5f shell has several states in r²SCAN, and a calculation can end in one that is up to 0.1 eV per atom above the lowest, with another gap and another ranking of the magnetic orders.", "The moments on uranium are the spins alone, without the orbital moment, which opposes the spin and is usually as large or larger. The real moments on uranium, and their order, may be quite different, or they may vanish.", "Uranium has no stable isotope, so this crystal is radioactive.", "Its gap is called direct or indirect in the zone of the magnetic cell, which is twice as large as the crystal's primitive cell and folds its bands. r²SCAN puts the filled 5f levels of uranium too high and the empty ones too low, so the real gap may be much wider than r²SCAN's.", "Its two gaps alone don't show whether spin–orbit coupling has inverted the bands.", "With spin–orbit coupling a gap in r²SCAN+rVV10 is usually too narrow, unless the bands are inverted, so it needn't be nearer the real one than the gap without.", "r²SCAN+rVV10 can choose the wrong magnetic order, or give one to a crystal that really has none."], "values": {"formation_energy_eV_per_atom": -1.705, "energy_above_hull_meV_per_atom": 0, "cohesive_energy_eV_per_atom": 4.85, "band_gap_eV": 1.23, "gap_is_direct": true, "least_direct_gap_eV": 1.23, "density_g_per_cm3": 5.44, "volume_Å3_per_atom": 27.89, "magnetic_order": "antiferromagnetic", "kind_of_order_is_decided_in_this_method": true, "net_moment_μB_per_formula_unit": 0.0, "formation_energy_with_spin_orbit_eV_per_atom": -1.677, "band_gap_with_spin_orbit_eV": 0.9, "dimensions_of_bonding": 3, "is_polar": false, "nearest_neighbours_Å": {"U–S": 2.6, "Bi–S": 2.74, "Ba–S": 3.12}, "neighbours": {"Ba": "11 S (5 at 3.12 to 3.23 and 6 at 3.72 to 4.18 Å) [1 more S at 4.37 Å]", "Bi": "6 S (4 at 2.74 and 2 at 2.75 Å) [BiS₆ octahedron, angles 85 to 95°]", "U": "6 S at 2.60 Å [US₆ octahedron, angles 87 to 93°]", "S1": "1 U at 2.60 Å, 1 Bi at 2.75 Å and 3 Ba (1 at 3.12 and 2 at 3.72 Å)", "S2": "1 U at 2.60 Å, 1 Bi at 2.74 Å and 4 Ba (2 at 3.21 to 3.23 and 2 at 4.09 to 4.18 Å)"}, "lowest_mixture_of_other_formulas": [{"formula": "BaBi2S4", "space_group": "P-6", "share_of_atoms": 0.35, "formation_energy_eV_per_atom": -1.084, "structure_is_from": "the Materials Project"}, {"formula": "Ba2US4", "space_group": "Pbam", "share_of_atoms": 0.292, "formation_energy_eV_per_atom": -2.22, "structure_is_from": "Alexandria"}, {"formula": "Ba2US6", "space_group": "P4_2/nmc", "share_of_atoms": 0.225, "formation_energy_eV_per_atom": -1.781, "structure_is_from": "the Materials Project"}, {"formula": "BaU2S5", "space_group": "P2_1/c", "share_of_atoms": 0.133, "formation_energy_eV_per_atom": -2.038, "structure_is_from": "the Materials Project"}], "energy_above_that_mixture_meV_per_atom": -5}, "structure": {"cell": {"a": 12.638, "b": 7.25, "c": 7.485, "beta": 125.57}, "sites": [["Ba", "4i", 0.2495, 0, 0.7356], ["Bi", "2a", 0, 0, 0], ["U", "2d", 0, 0.5, 0.5], ["S", "4i", 0.2588, 0, 0.1608], ["S", "8j", 0.0561, 0.2543, 0.315]], "relaxed_in": "r²SCAN+rVV10", "before_relaxation": {"source": "a calculated one from the Alexandria database", "space_group": "C2/m", "cell": {"a": 12.738, "b": 7.347, "c": 7.519, "beta": 125.27}, "sites": [["Ba", "4i", 0.2488, 0, 0.732], ["Bi", "2a", 0, 0, 0], ["U", "2d", 0, 0.5, 0.5], ["S", "4i", 0.2603, 0, 0.1628], ["S", "8j", 0.0563, 0.2552, 0.316]]}}, "notes_on_the_results": {"notes": ["Through its 11 S, Ba shares faces with 4 Ba, 3 Bi and 3 U, edges with 2 Ba, 1 Bi and 1 U, and corners with 10 Ba. Through its 6 S, Bi shares faces with 6 Ba, edges with 2 Ba, and corners with 6 U. Through its 6 S, U shares faces with 6 Ba, edges with 2 Ba, and corners with 6 Bi."]}, "run_times": {"relaxation_and_ground_state": ["The learned potential PET-OMat, first guess at the structure, which DFT may not use (10 atoms): 7 s on 4 vCPUs (AMD EPYC).", "r²SCAN+rVV10 single point, 8 runs (10 atoms): from 8 s (3×3×3 k-mesh, spin-polarised, light settings) to 21 s (36 k-points, spin-polarised, light settings) on 4 vCPUs, summing to 2.0 min.", "r²SCAN+rVV10 single point, 8 runs (spin-polarised): from 7 s (20 atoms, 15 k-points, light settings) to 21 s (20 atoms, 72 k-points) on 16 vCPUs (AMD EPYC), summing to 92 s.", "r²SCAN+rVV10 relaxation (10 atoms, 36 k-points, spin-polarised, 6 steps): 70 s on 16 vCPUs (AMD EPYC).", "r²SCAN+rVV10 single point (20 atoms, 72 k-points, spin-polarised): 90 s on 16 vCPUs (AMD EPYC).", "r²SCAN+rVV10 single point with band energies, 3 runs (20 atoms, spin-polarised): from 14 s (15 k-points, bands at 10 k-points) to 51 s (72 k-points, bands at 54 k-points) on 16 vCPUs (AMD EPYC), summing to 96 s.", "r²SCAN+rVV10+SOC single point with band energies, 2 runs (20 atoms, 15 k-points): 36 s (bands at 10 k-points) and 51 s (with a search for the band edges over many further k-points) on 16 vCPUs (AMD EPYC).", "Together these used 2.1 vCPU-hours."]}}